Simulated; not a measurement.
{"series": "Core levels after a step on bare Ru(0001): MMe₃ dissociates at its bond to Me", "what_changes": "the central atom M", "about": "These values are gathered from the members' own records, and the series may have further members that aren't given here. A pair of members is compared in the methods that have both. The methods disagree on it if two put it in opposite orders, each by more than any stated margin, and it's otherwise too close to tell if one is within that margin. Signs are counted likewise. A percentage is null where the mean size is within the margin. Agreement between methods doesn't show that they're right.", "quantities": [{"quantity": "C 1s binding energy from the Fermi level, in eV", "methods_and_checks": ["Plane-wave PAW DFT in VASP 6.6.1, as the difference of total energies with and without a core hole, corrected on a surface for the hole's periodic images. Each functional takes the same structure, which r²SCAN+rVV10 in our DFT code relaxed, mostly from a learned potential's proposal. Each element's binding energies are tied to one measured line, so the functionals' agreement on their size shows little, and it's their changes between members that test them. The runs have a frozen core, and on our test molecules r²SCAN's 2p shifts of Al, Si, P and S were on average 6 to 7% larger than all-electron PySCF's, by up to 0.6 eV, and some metals' were off by as large a share or more. A small shift whose initial- and final-state parts nearly cancel can be off by a larger one. A member with unlike atoms of an element gives the sort that its note names. Unless the quantity names an element, that atom can be of another element from one member to the next, as the one that binds comes first. Outside metals each face has its own zero, its vacuum level, so a change of binding energy between faces includes that of their potentials, and spectra wouldn't show it as it stands. Members can differ in their site and coverage, and their own records have the known errors."], "members": [{"member": "Al (monomer)", "note": "1s of C in CH3, bonded to 3 H, and to 2 Ru of the surface; its sort is unchecked against measurements", "r²SCAN": 283.89, "RPBE": 283.96, "PBEsol": 284.01}, {"member": "Ga", "note": "1s of C in CH3, bonded to 3 H, and to 3 Ru of the surface; its own record has a doubt; its sort is unchecked against measurements", "r²SCAN": 284.12, "RPBE": 284.19, "PBEsol": 284.25}, {"member": "In", "note": "1s of C in CH3, bonded to 3 H, and to 3 Ru of the surface; its sort is unchecked against measurements", "r²SCAN": 284.11, "RPBE": 284.19, "PBEsol": 284.24}], "agreement": {"margin": 0.1, "all methods": {"on_each_member's_sign": {"agree": 3, "disagree": 0}, "on_each_pair's_order": {"agree": 2, "disagree": 0, "too_close_to_tell": 1}}, "RPBE against r²SCAN": {"on_each_member's_sign": {"agree": 3, "disagree": 0}, "on_each_pair's_order": {"agree": 2, "disagree": 0, "too_close_to_tell": 1}, "mean_difference": 0.0733, "mean_absolute_difference_as_percent_of_the_mean_size": 0.0, "mean_absolute_difference_in_changes_between_members_as_percent_of_their_mean_size": 4.3}, "PBEsol against r²SCAN": {"on_each_member's_sign": {"agree": 3, "disagree": 0}, "on_each_pair's_order": {"agree": 2, "disagree": 0, "too_close_to_tell": 1}, "mean_difference": 0.127, "mean_absolute_difference_as_percent_of_the_mean_size": 0.0, "mean_absolute_difference_in_changes_between_members_as_percent_of_their_mean_size": 4.3}}}, {"quantity": "shift from the substrate's own line, of a surface atom that the species has changed, in eV", "methods_and_checks": ["Plane-wave PAW DFT in VASP 6.6.1, as the difference of total energies with and without a core hole, corrected on a surface for the hole's periodic images. Each functional takes the same structure, which r²SCAN+rVV10 in our DFT code relaxed, mostly from a learned potential's proposal. Each element's binding energies are tied to one measured line, so the functionals' agreement on their size shows little, and it's their changes between members that test them. The runs have a frozen core, and on our test molecules r²SCAN's 2p shifts of Al, Si, P and S were on average 6 to 7% larger than all-electron PySCF's, by up to 0.6 eV, and some metals' were off by as large a share or more. A small shift whose initial- and final-state parts nearly cancel can be off by a larger one. A member with unlike atoms of an element gives the sort that its note names. Unless the quantity names an element, that atom can be of another element from one member to the next, as the one that binds comes first. Outside metals each face has its own zero, its vacuum level, so a change of binding energy between faces includes that of their potentials, and spectra wouldn't show it as it stands. Members can differ in their site and coverage, and their own records have the known errors."], "members": [{"member": "Al (monomer)", "note": "3d5/2 of surface Ru bonded to 9 Ru, and to C and Al of the species; its sort is unchecked against measurements", "r²SCAN": -0.26, "RPBE": -0.25, "PBEsol": -0.25}, {"member": "Ga", "note": "3d5/2 of surface Ru bonded to 9 Ru, and to C of the species; its own record has a doubt; its sort is unchecked against measurements", "r²SCAN": -0.21, "RPBE": -0.2, "PBEsol": -0.18}, {"member": "In", "note": "3d5/2 of surface Ru bonded to 9 Ru, and to C of the species; its sort is unchecked against measurements", "r²SCAN": -0.21, "RPBE": -0.21, "PBEsol": -0.18}], "agreement": {"margin": 0.1, "all methods": {"on_each_member's_sign": {"agree": 3, "disagree": 0}, "on_each_pair's_order": {"agree": 0, "disagree": 0, "too_close_to_tell": 3}}, "RPBE against r²SCAN": {"on_each_member's_sign": {"agree": 3, "disagree": 0}, "on_each_pair's_order": {"agree": 0, "disagree": 0, "too_close_to_tell": 3}, "mean_difference": 0.00667, "mean_absolute_difference_as_percent_of_the_mean_size": 2.9, "mean_absolute_difference_in_changes_between_members_as_percent_of_their_mean_size": null}, "PBEsol against r²SCAN": {"on_each_member's_sign": {"agree": 3, "disagree": 0}, "on_each_pair's_order": {"agree": 0, "disagree": 0, "too_close_to_tell": 3}, "mean_difference": 0.0233, "mean_absolute_difference_as_percent_of_the_mean_size": 10.3, "mean_absolute_difference_in_changes_between_members_as_percent_of_their_mean_size": null}}}]}